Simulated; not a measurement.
{"title": "On bare α-Al₂O₃(0001), one Al atom takes 3 acnac", "sort": "removal by an acid", "process": "A model of a step in thermal atomic layer etching. Materials and reagents are varied systematically, so this pair needn't be a known or workable etch.", "surface": "bare α-Al₂O₃(0001). The reacting atom is one of the top Al atoms, chosen for its low coordination. It starts with 3 O as neighbours.", "notation": "Each energy is that of its equation's right side less the left, so it's negative where energy is released. What isn't in square brackets is a gas. acnac is 4-iminopent-2-en-2-olate.", "series": [{"series": "On oxides, a metal atom takes 3 acnac", "what_changes": "the surface", "here": "bare α-Al₂O₃(0001)"}, {"series": "On bare α-Al₂O₃(0001), one Al atom takes 3 of an anionic ligand", "what_changes": "the ligand", "here": "acnac"}, {"series": "On bare α-Al₂O₃(0001), one Al atom takes one acnac after another", "what_changes": "their number", "here": 3}, {"series": "On oxides, a metal atom takes as many acnac as its valence", "what_changes": "the surface", "here": "bare α-Al₂O₃(0001)"}], "method": {"slab": "The slab was cut from the bulk crystal, with 4 Al–O₃–Al layers, of which the lowest is held. Its back is bare and relaxed. For this record DFT relaxed all but the 35 held atoms of the slab's 140 (Al₅₆O₈₄), in a periodic cell of 12.58 by 12.58 Å at 120° (1.37 nm²) that is 27.5 Å high.", "dft": "Plane-wave PAW DFT in our DFT code, with a cutoff of 570 eV (around which the plane waves fade out), the Γ point alone, Gaussian smearing of 0.02 eV and a dipole correction. Each gas is one molecule in a box, at the same cutoff. Structures were converged on r²SCAN+rVV10's own forces, to 0.03 eV/Å unless a doubt says otherwise, by our optimiser, in which a learned potential only chooses the next point. Each energy is then a single point with a search for lower electronic states, magnetic ones included. The values in HSE06-D3(BJ), rev-vdW-DF2, RPBE and ωB97M-V are such single points on r²SCAN+rVV10's structures, and not those methods' own minima or saddles. RPBE has no dispersion term, so can put a state that dispersion binds, as it does a large adsorbed molecule, far too high.", "search": "Each changed surface was searched with the potential PET-MAD-S 1.6, learned from r²SCAN without spin, with D3(BJ) added, in 480 to 768 relaxations from random starts, short hot dynamics, ligands placed anew, hops of anions and hops of protons. Only forms in which every ligand is whole and bonded to the reacting atom, and no other metal atom has moved by over 1.6 Å, were counted. Those counts include a deeper search, from new starts and with more moves of anions, for the surface with 2 acnac on its Al atom and 2 H on its O atoms, the surface with 3 acnac on its Al atom and 3 H on its O atoms and the surface without its Al atom and with 3 H in its place. For the surface with 3 acnac on its Al atom and 3 H on its O atoms, DFT also relaxed a form that was found from another start. The vacancy was also searched without the limit on moves, which gained 0.1 eV at most. More starts were then made from these states' forms and their relatives' (with other ligands, or more or fewer, on this slab or a like one), and most were first relaxed and ranked with a second learned potential. Such a start led DFT to the given form of [the surface with 3 acnac on its Al atom and 3 H on its O atoms]. This record's counts and times leave out that ranking, and the starts that weren't kept. Molecules' shapes and spins were searched with the learned potential OrbMol-v2. DFT relaxed the lowest one or few of each, and its own lowest is given. A lower form may exist.", "crystal": "The bulk crystal is Al₂O₃ in the space group R-3c, relaxed in r²SCAN+rVV10, with a 5×5×5 mesh of k-points."}, "known_errors": ["This sort missed our check against whether acetylacetone etches oxide powders continuously, a little or not at all, which tests only an order. Over 9 cases, the energy of an atom's whole removal from one flat face in r²SCAN+rVV10 put 7 of 20 like pairs (35%) in the measured order, where the mark was 75% and chance gives 50%. So these energies alone don't tell which oxides an acid etches. No other acid was tested. Split afterwards, 4 of 6 pairs of one valence were right, but only 3 of the other 14. The likely reason is that these energies lack the entropy of the gas that is used up, and so favour a metal that takes more ligands.", "A search with twice the effort and another seed led DFT to a form of one of the changed surfaces over 0.1 eV lower in 11 of 46 repeated cases (by up to 1.33 eV). Those repeats were made without any deeper search. On halides, slabs with 1.5 to 2.1 times the atoms changed 12 cases' energies by 0.076 eV on average (2.1% of their mean size), and by at most 0.22. VASP, on the same structures and where it found the same total moments, changed 26 cases' energies by 0.035 eV on average (1.3% of their mean size), and by at most 0.18. A finer k-mesh changed 24 cases' energies by 0.007 eV on average (0.2% of their mean size), and by at most 0.08.", "With two or more ligands on the atom, one search alone can miss a far lower form. ", "Molecules and crystals passed our check of the changes between like cases, against measured or tabulated enthalpies, which include the vibrations that these energies lack. r²SCAN+rVV10's mean errors, with their shares of the enthalpies' mean size, were 0.17 eV (5%) for 19 sublimations of halides, 0.10 eV (9%) for 13 gaseous dimers and adducts, 0.31 eV (33%) for 9 gas reactions that each exchange two to four F for Cl (half of it from InF₃ alone) and 0.33 eV (35%) for 4 reactions that form gaseous acetylacetonates. In the first two groups its values mostly lie above the enthalpies. On r²SCAN+rVV10's structures the four shares were 4, 8, 50 and 52% in HSE06-D3(BJ); 11, 10, 39 and 46% in rev-vdW-DF2; 43, 42, 41 and 53% in RPBE; 4, 5, 35 and 24% in ωB97M-V.", "Energies are electronic ones, extrapolated to no smearing, with no zero-point, thermal or entropy terms and no spin–orbit coupling. They hold for this slab and coverage, and the slab's size wasn't varied for this case.", "These are differences between minima. No barrier was calculated, nor any decomposition of the ligands, and each gas is the one written molecule, though some would condense or form larger ones."], "doubts": ["Some of these results are doubtful; see the notes after them."], "values": [{"quantity": "energy to take up the last ligand from its acid", "definition": "[the surface with 2 acnac on its Al atom and 2 H on its O atoms] + Hacnac → [the surface with 3 acnac on its Al atom and 3 H on its O atoms]", "eV": {"r²SCAN+rVV10": -2.7, "HSE06-D3(BJ)": -2.72, "rev-vdW-DF2": -2.42, "RPBE": -1.04, "ωB97M-V": -2.69}, "agreement": "The 4 methods with dispersion agree on the sign, and span 0.30 eV, or 11% of r²SCAN+rVV10's value. RPBE, without dispersion, has the same sign as r²SCAN+rVV10."}, {"quantity": "energy for the atom to leave with its ligands", "definition": "[the surface with 3 acnac on its Al atom and 3 H on its O atoms] → [the surface without its Al atom and with 3 H in its place] + Al(acnac)₃", "eV": {"r²SCAN+rVV10": 5.98, "HSE06-D3(BJ)": 6.44, "rev-vdW-DF2": 5.46, "RPBE": 2.54, "ωB97M-V": 6.13}, "agreement": "The 4 methods with dispersion agree on the sign, and span 0.98 eV, or 16% of r²SCAN+rVV10's value. RPBE, without dispersion, has the same sign as r²SCAN+rVV10."}, {"quantity": "energy of the whole removal from this site", "definition": "[the starting surface] + 3 Hacnac → [the surface without its Al atom and with 3 H in its place] + Al(acnac)₃", "eV": {"r²SCAN+rVV10": -2.44, "HSE06-D3(BJ)": -2.1, "rev-vdW-DF2": -2.1, "RPBE": -1.29, "ωB97M-V": -2.36}, "agreement": "The 4 methods with dispersion agree on the sign, and span 0.34 eV, or 14% of r²SCAN+rVV10's value. RPBE, without dispersion, has the same sign as r²SCAN+rVV10."}, {"quantity": "energy of the whole removal from the bulk crystal", "definition": "[one Al atom's share of the bulk crystal] + 3 Hacnac → Al(acnac)₃ + 1.5 H₂O", "eV": {"r²SCAN+rVV10": 0.48, "HSE06-D3(BJ)": 0.66, "rev-vdW-DF2": 0.47, "RPBE": 0.41, "ωB97M-V": 0.47}, "agreement": "The 4 methods with dispersion agree on the sign, and span 0.19 eV, or 40% of r²SCAN+rVV10's value. RPBE, without dispersion, has the same sign as r²SCAN+rVV10."}], "notes": ["In the search for the surface with 2 acnac on its Al atom and 2 H on its O atoms, the learned potential met a form 0.22 eV below its own lowest, in which a ligand was no longer bonded to the reacting atom, and which DFT didn't calculate. That form was passed over, so the state may be metastable.", "With 2 acnac, the Al atom has moved 3.0 Å from its site.", "With 3 acnac, the Al atom has moved 3.0 Å from its site."], "states": {"about": "All of these are r²SCAN+rVV10's, unless a key names another method. An atom's number is its place in the cell, and a bonded neighbour is any atom within about 1.3 times the sum of the covalent radii. A slab's gap and edges are those of the whole thin slab at its k-points, surface states and underside included, so they aren't the material's own. Where a molecule has no bound empty level, its LUMO is a state of its box. The dipole is the whole cell's, and is positive where its positive end is on top. Numbers differ from state to state. Positions are those of the reacting atom, its ligands and their bonded neighbours, or of the atoms around a vacancy, with the vacuum along +z.", "each": [{"state": "the starting surface", "formula": "Al₅₆O₈₄", "bonded_neighbours_Å": {"Al139": "O130 1.69, O126 1.69, O118 1.69"}, "bonds_that_tie_it_to_the_surface_Å": {"Al139": [1.69, 1.69, 1.69]}, "bader_charges_e": {"Al139": 2.55}, "gap_eV": {"r²SCAN+rVV10": 5.37, "HSE06-D3(BJ)": 6.18}, "band_edges_from_the_vacuum_eV": {"r²SCAN+rVV10": {"highest_filled": -6.65, "lowest_empty": -1.28}, "HSE06-D3(BJ)": {"highest_filled": -7.37, "lowest_empty": -1.19}}, "dipole_e_Å": 0.01, "positions_Å": "O118 10.56 3.56 12.62; O126 8.71 5.81 12.62; O130 7.69 3.08 12.62; Al139 8.98 4.15 12.76"}, {"state": "the surface with 2 acnac on its Al atom and 2 H on its O atoms", "formula": "Al₅₆C₁₀H₁₈N₂O₈₆", "other_starts_relaxed_by_dft_lie_higher_by_eV": [0.0, 0.07], "bonded_neighbours_Å": {"Al139": "O130 1.81, O116 1.85, O123 1.91, O141 1.92, O158 2.00, N164 1.92", "H156": "O126 0.97", "H157": "O118 0.96"}, "bonds_that_tie_it_to_the_surface_Å": {"Al139": [1.81, 1.85, 1.91]}, "ligands'_bonds_to_metal_atoms_Å": ["acnac: O141–Al137 2.13, O141–Al139 1.92, N147–Al137 1.93", "acnac: O158–Al136 1.90, O158–Al139 2.00, N164–Al139 1.92"], "rise_from_its_starting_place_Å": 1.07, "bader_charges_e": {"Al139": 2.6, "O141": -1.4, "N147": -1.42, "O158": -1.43, "N164": -1.42, "sum over the ligands": -1.73}, "gap_eV": {"r²SCAN+rVV10": 3.23, "HSE06-D3(BJ)": 4.12}, "dipole_e_Å": 0.75}, {"state": "the surface with 3 acnac on its Al atom and 3 H on its O atoms", "formula": "Al₅₆C₁₅H₂₇N₃O₈₇", "other_starts_relaxed_by_dft_lie_higher_by_eV": [0.98, 1.04, 1.06, 1.2, 1.28], "bonded_neighbours_Å": {"Al139": "O159 1.84, O144 1.88, O126 1.92, O119 1.93, O133 1.97, N180 1.96", "H141": "O126 0.98", "H142": "O130 0.96", "H143": "O118 0.96"}, "bonds_that_tie_it_to_the_surface_Å": {"Al139": [1.92, 1.93, 1.97]}, "ligands'_bonds_to_metal_atoms_Å": ["acnac: O144–Al135 2.08, O144–Al139 1.88, N150–Al135 1.95", "acnac: O159–Al139 1.84, N165–Al134 1.91", "acnac: O174–Al137 1.80, N180–Al139 1.96"], "rise_from_its_starting_place_Å": 1.21, "bader_charges_e": {"Al139": 2.61, "O144": -1.42, "N150": -1.41, "O159": -1.37, "N165": -1.43, "O174": -1.4, "N180": -1.41, "sum over the ligands": -2.61}, "gap_eV": {"r²SCAN+rVV10": 3.2, "HSE06-D3(BJ)": 4.01}, "band_edges_from_the_vacuum_eV": {"r²SCAN+rVV10": {"highest_filled": -4.87, "lowest_empty": -1.67}, "HSE06-D3(BJ)": {"highest_filled": -5.32, "lowest_empty": -1.31}}, "dipole_e_Å": 0.75, "positions_Å": "O118 10.47 3.62 12.56; O119 9.59 8.12 12.60; O126 8.75 5.80 12.68; O130 7.69 3.16 12.60; O133 11.24 6.25 12.75; Al134 13.49 2.63 13.18; Al135 12.64 7.29 13.36; Al137 4.47 5.72 13.21; Al139 9.79 6.78 13.98; H141 8.90 4.83 12.70; H142 7.30 3.11 13.48; H143 10.57 3.33 13.47; O144 11.18 7.78 14.75; C145 11.43 8.69 15.67; C146 10.38 9.70 15.96; C147 12.64 8.70 16.31; C148 13.68 7.76 16.05; C149 14.84 7.70 16.99; N150 13.63 6.98 15.01; H151 10.78 10.49 16.61; H152 10.05 10.15 15.02; H153 9.52 9.24 16.45; H154 12.81 9.45 17.08; H155 14.50 7.50 18.01; H156 15.56 6.94 16.68; H157 15.35 8.67 17.00; H158 14.44 6.38 14.90; O159 9.91 5.42 15.21; C160 10.62 4.61 15.92; C161 9.97 4.23 17.21; C162 11.82 4.12 15.43; C163 12.73 3.16 15.95; C164 12.81 2.74 17.38; N165 13.57 2.61 15.09; H166 9.62 5.14 17.71; H167 9.08 3.63 16.99; H168 10.60 3.67 17.89; H169 12.09 4.48 14.45; H170 12.03 2.02 17.62; H171 13.77 2.26 17.58; H172 12.70 3.59 18.06; H173 14.24 1.98 15.52; O174 4.61 5.70 15.00; C175 5.69 5.17 15.52; C176 5.56 3.72 15.88; C177 6.89 5.82 15.65; C178 7.12 7.20 15.34; C179 6.03 8.20 15.49; N180 8.31 7.61 14.96; H181 5.31 3.15 14.97; H182 4.73 3.60 16.57; H183 6.47 3.31 16.33; H184 7.76 5.23 15.88; H185 5.45 8.23 14.55; H186 6.45 9.20 15.63; H187 5.35 7.95 16.30; H188 8.28 8.62 14.80"}, {"state": "Hacnac", "formula": "C₅H₉NO", "bonded_neighbours_Å": {"H1": "N8 1.02"}, "bader_charges_e": {"H1": 0.51, "O2": -1.21, "N8": -1.28}}, {"state": "the surface without its Al atom and with 3 H in its place", "formula": "Al₅₅H₃O₈₄", "bonded_neighbours_Å": {"H140": "O130 0.96", "H141": "O126 0.97", "H142": "O118 0.96", "O130": "H140 0.96, Al111 1.80, Al102 1.89", "O118": "H142 0.96, Al107 1.80, Al104 1.89", "O126": "H141 0.97, Al112 1.79, Al105 1.86"}, "gap_eV": {"r²SCAN+rVV10": 5.38, "HSE06-D3(BJ)": 6.21}, "dipole_e_Å": 0.02, "positions_Å": "O118 10.51 3.57 12.57; O126 8.73 5.80 12.60; O130 7.70 3.14 12.57; H140 7.38 3.18 13.48; H141 8.92 4.85 12.69; H142 10.59 3.30 13.48"}, {"state": "Al(acnac)₃", "formula": "AlC₁₅H₂₄N₃O₃", "other_starts_relaxed_by_dft_lie_higher_by_eV": [0.06], "bonded_neighbours_Å": {"Al1": "O2 1.88, O32 1.88, O17 1.90, N38 1.97, N8 1.98, N23 1.99"}, "bader_charges_e": {"Al1": 2.59, "O2": -1.34, "N8": -1.38, "O17": -1.34, "N23": -1.38, "O32": -1.35, "N38": -1.38}, "homo_lumo_gap_eV": {"r²SCAN+rVV10": 3.39, "HSE06-D3(BJ)": 4.18}, "positions_Å": "Al1 9.86 10.16 11.06; O2 9.74 11.06 9.42; C3 9.41 10.64 8.26; C4 9.66 11.60 7.13; C5 8.83 9.40 8.00; C6 8.50 8.49 9.02; C7 7.75 7.25 8.62; N8 8.79 8.70 10.28; H9 9.34 11.21 6.17; H10 9.14 12.54 7.34; H11 10.73 11.83 7.09; H12 8.58 9.15 6.98; H13 8.22 6.77 7.76; H14 7.69 6.53 9.44; H15 6.73 7.51 8.32; H16 8.46 7.96 10.89; O17 11.48 9.35 10.50; C18 12.00 8.23 10.86; C19 13.07 7.70 9.96; C20 11.64 7.54 12.01; C21 10.72 8.03 12.96; C22 10.60 7.30 14.26; N23 10.00 9.10 12.74; H24 13.86 8.44 9.86; H25 13.50 6.77 10.32; H26 12.66 7.54 8.96; H27 12.17 6.62 12.24; H28 11.52 7.43 14.85; H29 9.76 7.65 14.85; H30 10.49 6.22 14.09; H31 9.40 9.36 13.52; O32 8.32 10.99 11.76; C33 8.13 12.21 12.10; C34 6.69 12.59 12.32; C35 9.13 13.14 12.29; C36 10.51 12.84 12.14; C37 11.49 13.94 12.44; N38 10.93 11.67 11.75; H39 6.14 12.43 11.39; H40 6.58 13.62 12.64; H41 6.25 11.93 13.07; H42 8.86 14.14 12.59; H43 11.31 14.36 13.43; H44 12.52 13.58 12.39; H45 11.37 14.75 11.72; H46 11.94 11.60 11.69"}, {"state": "H₂O", "formula": "H₂O", "bonded_neighbours_Å": {"H1": "O2 0.96"}, "bader_charges_e": {"H1": 0.57, "O2": -1.14}}]}, "notes_on_the_results": {"doubts": ["In the surface with 2 acnac on its Al atom and 2 H on its O atoms the ligands come within 2.4 Å of their periodic images, so its energy is that of a crowded layer.", "In the surface with 3 acnac on its Al atom and 3 H on its O atoms the ligands come within 2.6 Å of their periodic images, so its energy is that of a crowded layer."]}, "run_times": ["r²SCAN+rVV10 relaxation in our DFT code, with the learned potential PET-MAD choosing the steps, 12 runs (140 to 188 atoms): 36 to 393 s each on 16 vCPUs (AMD EPYC, AMD EPYC 9755, Intel Xeon).", "r²SCAN+rVV10 single point in our DFT code, with a search for lower electronic states, 12 runs (140 to 188 atoms): 47 to 178 s each on 16 vCPUs (AMD EPYC, AMD EPYC 9755, Intel Xeon).", "search for low forms with the learned potential PET-MAD and D3(BJ), 9 runs (142 to 188 atoms): 1,595 to 6,711 s each on 16 vCPUs (AMD EPYC, Intel Xeon).", "search for low forms with the learned potential PET-MAD and D3(BJ) (140 atoms): 2,277 s on 32 vCPUs (Intel Xeon).", "rev-vdW-DF2 single point in our DFT code, with a search for lower electronic states, 5 runs (140 to 188 atoms): 32 to 133 s each on 16 vCPUs (AMD EPYC, AMD EPYC 9755).", "RPBE single point in our DFT code, with a search for lower electronic states, 5 runs (140 to 188 atoms): 20 to 77 s each on 16 vCPUs (AMD EPYC, AMD EPYC 9755).", "HSE06-D3(BJ) single point in our DFT code, with a search for lower electronic states, 3 runs (140 to 142 atoms): 14 to 16 s each on one H200.", "ωB97M-V single point in our DFT code, with a search for lower electronic states, 2 runs (140 to 142 atoms): 20 to 26 s each on one H200.", "HSE06-D3(BJ) single point in our DFT code, with a search for lower electronic states (172 atoms): 318 s on 16 vCPUs (Intel Xeon).", "ωB97M-V single point in our DFT code, with a search for lower electronic states (172 atoms): 2,190 s on 16 vCPUs (Intel Xeon).", "HSE06-D3(BJ) single point in our DFT code, with a search for lower electronic states (188 atoms): 17 s on one H100.", "ωB97M-V single point in our DFT code, with a search for lower electronic states, 2 runs (142 to 188 atoms): 30 to 32 s each on one H100.", "search for a molecule's low forms with the learned potential OrbMol-v2, 3 runs (3 to 46 atoms): 8 to 513 s each on 8 vCPUs (AMD EPYC, Intel Xeon).", "r²SCAN+rVV10 relaxation of a molecule in our DFT code, with the learned potential OrbMol-v2 choosing the steps, 4 runs (3 to 46 atoms): 14 to 288 s each on 16 vCPUs (AMD EPYC, Intel Xeon).", "r²SCAN+rVV10 single point of a molecule in our DFT code, with a search for lower electronic states, 2 runs (3 to 16 atoms): 32 to 53 s each on 8 vCPUs (AMD EPYC).", "rev-vdW-DF2 single point of a molecule in our DFT code, with a search for lower electronic states, 2 runs (3 to 16 atoms): 18 to 33 s each on 8 vCPUs (AMD EPYC).", "RPBE single point of a molecule in our DFT code, with a search for lower electronic states, 2 runs (3 to 16 atoms): 11 to 18 s each on 8 vCPUs (AMD EPYC).", "HSE06-D3(BJ) single point of a molecule in our DFT code, with a search for lower electronic states (16 atoms): 19 s on one H200.", "ωB97M-V single point of a molecule in our DFT code, with a search for lower electronic states (16 atoms): 20 s on one H200.", "r²SCAN+rVV10 single point of a molecule in our DFT code, with a search for lower electronic states, 2 runs (46 atoms): 112 to 119 s each on 16 vCPUs (AMD EPYC, Intel Xeon).", "rev-vdW-DF2 single point of a molecule in our DFT code, with a search for lower electronic states (46 atoms): 40 s on 16 vCPUs (AMD EPYC).", "RPBE single point of a molecule in our DFT code, with a search for lower electronic states (46 atoms): 40 s on 16 vCPUs (Intel Xeon).", "HSE06-D3(BJ) single point of a molecule in our DFT code, with a search for lower electronic states (46 atoms): 141 s on 16 vCPUs (AMD EPYC).", "a run of our DFT code that needed more memory (46 atoms): 83 s on 16 vCPUs (Intel Xeon).", "ωB97M-V single point of a molecule in our DFT code, with a search for lower electronic states (46 atoms): 487 s on 32 vCPUs (AMD EPYC 9755).", "HSE06-D3(BJ) single point of a molecule in our DFT code, with a search for lower electronic states (3 atoms): 20 s on 8 vCPUs (AMD EPYC).", "ωB97M-V single point of a molecule in our DFT code, with a search for lower electronic states (3 atoms): 66 s on 8 vCPUs (AMD EPYC).", "r²SCAN+rVV10 single point of the bulk crystal in our DFT code, with a search for lower electronic states (10 atoms): 4 s on 16 vCPUs (AMD EPYC).", "rev-vdW-DF2 single point of the bulk crystal in our DFT code, with a search for lower electronic states (10 atoms): 5 s on 16 vCPUs (AMD EPYC).", "RPBE single point of the bulk crystal in our DFT code, with a search for lower electronic states (10 atoms): 4 s on 16 vCPUs (AMD EPYC).", "HSE06-D3(BJ) single point of the bulk crystal in our DFT code, with a search for lower electronic states (10 atoms): 13 s on one H200.", "ωB97M-V single point of the bulk crystal in our DFT code, with a search for lower electronic states (10 atoms): 15 s on one H200."]}